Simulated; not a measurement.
{"formula": "K2AuU2Se6", "space_group": "C2/m", "property": "band gap", "method": {"name": "HSE06, without phonons or spin–orbit coupling", "program": "dft", "known_error": "We have no test on such magnets, and in our tests on four magnetic dioxides of actinides HSE06 missed the measured gap by 0.3 eV on average."}, "notes": ["Whether the gap is direct is judged in the zone of the magnetic cell, which is twice as large as the crystal's primitive cell and folds its bands.", "Spin–orbit coupling, which is left out, splits a partly filled f shell, and may change this gap markedly.", "The remaining notes are on the crystal's structure and ground state.", "A partly filled 5f shell has several states in r²SCAN, and a calculation can end in one that is up to 0.1 eV per atom above the lowest, with another gap and another ranking of the magnetic orders.", "The ground state's moments on uranium are the spins alone, without the orbital moments that spin–orbit coupling brings. The real moments on uranium, and their order, may be quite different, or they may vanish.", "r²SCAN puts the filled 5f levels of uranium too high and the empty ones too low, so the real gap may be much wider than r²SCAN's.", "r²SCAN+rVV10 can choose the wrong magnetic order, or give one to a crystal that really has none."], "caution": "Some of these results are doubtful; see the notes after them.", "values": {"band_gap_eV": 0.84, "gap_type": "indirect", "least_direct_gap_eV": 0.92, "band_gap_with_spin_orbit_eV": null}, "structure": {"cell": {"a": 6.777, "b": 13.271, "c": 7.946, "beta": 104.59}, "sites": [["K", "4g", 0, 0.1463, 0], ["Au", "2c", 0, 0, 0.5], ["U", "4h", 0, 0.3382, 0.5], ["Se", "4i", 0.2557, 0, 0.3183], ["Se", "8j", 0.2485, 0.1938, 0.7135]], "relaxed_in": "r²SCAN+rVV10", "starting_structure": "a calculated one from the Alexandria database"}, "ground_state": {"method": "r²SCAN+rVV10", "program": "dft", "energy_above_hull_meV_per_atom": 97, "band_gap_eV": 0.31, "band_gap_with_spin_orbit_eV": 0.25, "magnetic_order": "antiferromagnetic"}, "notes_on_the_results": {"notes": ["HSE06's state is the lower of two that were found with the d or f orbitals filled differently, by 4 meV per atom.", "HSE06 with spin–orbit coupling isn't set up here for magnets. The change that the coupling makes in r²SCAN+rVV10 would leave a gap of 0.78 eV, but what it does to this partly filled shell there needn't hold in HSE06.", "The remaining notes are on the crystal's structure and ground state.", "The ground state's band edges weren't searched for again with spin–orbit coupling, so its gap with that may be too wide."]}, "run_times": {"this_property": ["HSE06 single point with band energies, 2 runs (22 atoms, 12 k-points, bands at 7 k-points, spin-polarised): 20 to 24 min each on 32 vCPUs (Intel Xeon).", "PBEsol+U single point, 2 runs (22 atoms, 6 k-points, spin-polarised): 47 s to 7.8 min each on 4 vCPUs (Intel Xeon).", "PBEsol+U search for the lowest filling of the orbitals (22 atoms, 6 k-points, spin-polarised, light settings): 10 min on 4 vCPUs (Intel Xeon).", "Together these used 25 vCPU-hours."]}}